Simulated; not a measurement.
{"formula": "SrZrSi2O7", "space_group": "P2_1/c", "property": "lattice thermal conductivity", "of": {"temperature_K": 600}, "method": {"name": "the phonons' Boltzmann equation with three-phonon, four-phonon and isotope scattering, and wave-like tunnelling between branches, on forces from r²SCAN", "program": "The DFT code, phono3py 4.13 and FourPhonon 1.3, with our own scripts for the force constants", "known_error": "In our test of r²SCAN near 300 K on 44 crystals that are bonded in three dimensions, it lay typically 13% above single crystals' measured values and 50% above polycrystals', and one in ten was off by a factor of 2."}, "notes": ["The conductivity is a mean over directions, for the perfect lattice as it is at 0 K, whether or not that survives to this temperature.", "The force constants were fitted to the forces in 70 randomly displaced supercells, with Born charges found by perturbation theory with r²SCAN.", "The strongest bonds set the cubic forces' share, which says little of a loosely held atom.", "The carriers' medians are weighted by the heat that each mode carries, and that of the free path needn't be the product of the other two. These medians follow whichever modes still carry the heat, so more scattering can raise them.", "Branches are counted from the lowest at each wavevector.", "The phonons' mesh has 125 wavevectors, and a listed mode's share of the heat is that of all its equivalent wavevectors together. The modes nearest Γ also stand for the longer waves that the mesh misses, so their shares, and those of the lowest frequencies, depend on the mesh. The four-phonon rates are sampled at random, so the lifetime and share of a mode that is scattered mostly that way can be far off.", "Tunnelling between branches is in the conductivity, and is left out of the shares of the heat and of the medians.", "An element's sites are numbered in the order in which the structure lists them.", "Wavevectors q are in the reciprocal axes of the conventional cell.", "The remaining notes are on the crystal's structure and ground state.", "The gap in r²SCAN is typically 20 to 30% too narrow, by our tests."], "structure": {"cell": {"a": 7.782, "b": 8.085, "c": 10.087, "beta": 111.87}, "sites": [["Sr", "4e", 0.2168, 0.0181, 0.2052], ["Zr", "4e", 0.2437, 0.0112, 0.7543], ["Si", "4e", 0.1754, 0.7139, 0.9599], ["Si", "4e", 0.4353, 0.2477, 0.5421], ["O", "4e", 0.0251, 0.5921, 0.8498], ["O", "4e", 0.1317, 0.5944, 0.406], ["O", "4e", 0.196, 0.7053, 0.1251], ["O", "4e", 0.3103, 0.2301, 0.8752], ["O", "4e", 0.3285, 0.1345, 0.6176], ["O", "4e", 0.3678, 0.6553, 0.9384], ["O", "4e", 0.4884, 0.079, 0.1296]], "relaxed_in": "r²SCAN", "starting_structure": "a measured one from the Crystallography Open Database"}, "values": {"conductivity_W_per_m_K": 1.9, "conductivity_by_axis_W_per_m_K": {"a": 2.1, "b": 1.7, "c": 2.1}, "principal_conductivities_W_per_m_K": [1.7, 2.0, 2.2], "isotopically_pure_conductivity_W_per_m_K": 1.9, "conductivity_in_100_nm_grains_W_per_m_K": 1.7, "conductivity_by_axis_within_one_100_nm_grain_W_per_m_K": {"a": 1.9, "b": 1.4, "c": 1.8}, "frequency_below_which_heat_is_carried_in_100_nm_grains_cm-1": {"50%": 60, "90%": 252}, "percent_of_heat_by_the_lowest_three_branches_in_100_nm_grains": 61, "lattice_thermal_diffusivity_mm2_per_s": 0.71, "isochoric_heat_capacity_MJ_per_m3_K": 2.73, "heat_carriers": {"median_free_path_nm": 19, "median_speed_km_per_s": 3.2, "median_lifetime_ps": 4.8, "percent_of_heat_capacity_that_carries_half_the_heat": 0.33}, "frequency_below_which_heat_is_carried_cm-1": {"50%": 53, "90%": 207}, "percent_of_heat_by_frequency_cm-1": {"0 to 50": 46, "50 to 100": 30, "100 to 150": 9, "150 to 200": 4, "200 to 250": 2, "250 to 300": 2, "300 to 350": 1, "350 to 400": 1, "400 to 450": 1, "over 450": 4}, "percent_of_heat_by_branch": {"1": 29, "2": 27, "3": 12, "4": 2, "5": 1, "6": 2, "7 to 132": 26}, "modes_that_carry_the_most_heat": [{"branch": 1, "at": "q = (0, 0, 1/5)", "equivalent_wavevectors": 2, "frequency_cm-1": 23, "speed_km_per_s": 3.3, "lifetime_ps": 30, "percent_of_heat": 4.3}, {"branch": 2, "at": "q = (1/5, 0, 0)", "equivalent_wavevectors": 2, "frequency_cm-1": 35, "speed_km_per_s": 3.7, "lifetime_ps": 17, "percent_of_heat": 4.2}, {"branch": 2, "at": "q = (0, 0, 1/5)", "equivalent_wavevectors": 2, "frequency_cm-1": 35, "speed_km_per_s": 4.7, "lifetime_ps": 12, "percent_of_heat": 3.5}, {"branch": 2, "at": "q = (1/5, 0, −1/5)", "equivalent_wavevectors": 2, "frequency_cm-1": 38, "speed_km_per_s": 3.9, "lifetime_ps": 13, "percent_of_heat": 3.4}, {"branch": 3, "at": "q = (0, 0, 1/5)", "equivalent_wavevectors": 2, "frequency_cm-1": 48, "speed_km_per_s": 6.4, "lifetime_ps": 6.0, "percent_of_heat": 3.4}, {"branch": 1, "at": "q = (0, 1/5, 0)", "equivalent_wavevectors": 2, "frequency_cm-1": 29, "speed_km_per_s": 3.5, "lifetime_ps": 16, "percent_of_heat": 3.3}, {"branch": 1, "at": "q = (1/5, 0, 0)", "equivalent_wavevectors": 2, "frequency_cm-1": 33, "speed_km_per_s": 3.5, "lifetime_ps": 15, "percent_of_heat": 3.2}, {"branch": 2, "at": "q = (0, 1/5, 0)", "equivalent_wavevectors": 2, "frequency_cm-1": 40, "speed_km_per_s": 4.5, "lifetime_ps": 8.8, "percent_of_heat": 3.1}], "heat_capacity_weighted_anharmonic_linewidth_percent_of_frequency": 3.9, "cubic_forces_at_classical_thermal_displacements_percent_of_harmonic": 19, "four_phonon_percent_of_heat_carrying_phonons_scattering": 16, "tunnelling_percent_of_conductivity": 35}, "ground_state": {"method": "r²SCAN", "program": "dft", "energy_above_hull_meV_per_atom": 9, "magnetic_order": "none"}, "notes_on_the_results": {"notes": ["The direction of the lowest principal value lies along b.", "The conductivity would be 14% higher without four-phonon scattering, and unchanged in the relaxation-time approximation.", "Our own correction for the longest sound waves, which phono3py's mesh samples poorly, gives 13% of the conductivity.", "The grains' walls are taken to scatter every phonon. The conductivity in grains includes 0.69 W/(m K) of tunnelling, which was calculated again with the walls' scattering added to the modes' widths. The values by axis within one grain include tunnelling.", "Tunnelling isn't calculated again for the mean values without four-phonon scattering and with one isotope of each element, but is held at 0.68 W/(m K).", "By the fitted force constants, the lowest optical mode at Γ is 73 cm⁻¹, with 56% of its kinetic energy on Sr and 33% on O (17% on O5); and the lowest mode of the waves that double the cell, at q = (0, 0, 1/2), is 53 cm⁻¹, moving the atoms mostly along a, with 32% of its kinetic energy on Sr, 30% on O, 23% on Zr and 15% on Si. A mode can be low because its atoms are heavy, so these shares needn't show which atom is held most loosely.", "A separate calculation of its harmonic spectrum, by frozen waves, found no imaginary mode at its own wavevectors."]}, "run_times": {"this_property": ["Drawing of randomly displaced supercells: 5 s on 4 vCPUs (AMD EPYC).", "r²SCAN single point, 74 runs: from 15 s (220 atoms, 1 k-point) to 56 s (220 atoms, 4 k-points) on 16 vCPUs (AMD EPYC), summing to 33 min.", "r²SCAN DFPT permittivity and Born charges with their ground state (44 atoms, 3×3×3 k-mesh, further k-points of its own for the field's response): 38 s on 16 vCPUs (AMD EPYC).", "phono3py and FourPhonon, phonon Boltzmann transport with three-phonon scattering and randomly sampled four-phonon processes, after a fit of force constants to given forces (44 atoms, 125 three-phonon q-points): 21 min on 16 vCPUs (AMD EPYC).", "Together these used 14 vCPU-hours."]}}